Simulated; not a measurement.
{"material": "amorphous Al₀.₅Y₀.₅O₁.₂₉N₀.₁₄ on GaN", "family": "amorphous insulators on GaN and silicon carbide", "design": {"channel": "GaN", "host": "Al", "guest": "Y", "share": 0.5, "nitrogen": 0.1}, "what": "one cell of amorphous Al₀.₅Y₀.₅O₁.₂₉N₀.₁₄", "formula": "Al23Y23N6O60", "method": "Quenched from the melt with the learned potential PET-MAD, which also gave the vibrations, and relaxed with its cell in r²SCAN (our DFT code). The gap with vibrations is from one snapshot, so its difference from the gap at rest is noisy. A gap is at Γ. It passes over one filled level for every 20 anions, and up to as many empty ones that are spread over fewer than ten atoms. The optical permittivity is from r²SCAN in VASP.", "check_against_measurements": {"summary": "Barriers for holes were compared with 18 photoemission values from three groups, mostly of simple oxides on GaN. A change of insulator within one group's values was 0.63 eV off, against 1.03 eV for predicting no change, but among the metal oxides alone it was hardly better than predicting no change. Barriers for electrons failed the same check (1.6 eV off, no better than no change), and oxynitrides, the interface's own dipole and the other properties are unchecked.", "properties": {"barrier for holes": {"bar": "missed, with an error in a change of 0.63 eV, where 0.5 was allowed and predicting no change gives 1.03", "least_change_taken_as_resolved": "0.65 eV"}}, "failed": {"barrier for electrons": "an error in a change of 1.63 eV, against a bar of 0.50 and 1.60 for predicting no change"}}, "known_limit": "Against 12 measured cases on GaN and SiC, ten of this method's conduction edges were within about 0.8 eV, as often high as low. MgO's was about 3 eV too low, and that of an oxide of Al and Ti 1.5 eV too high. So a change in the barrier for electrons between insulators was no better than predicting none.", "caveats": ["By our own rule, a cell is partly crystallised if its cations' strongest Bragg peak is over half a perfect crystal's. Glassy ones have 0.15 to 0.4 of it, and some lie between.", "The hybrid's gaps of these glasses can miss those of real films by about 2 eV either way. Silica's is 9.9 eV against a measured 8.9 (Afanas'ev and Stesmans, 2000), and MgO's barriers on GaN are 2.3 eV for holes and 0.1 for electrons, against a measured 1.2 and 2.8 (Supardan and colleagues, 2019)."], "quench_ps": 13.8, "partly_crystallised": false, "density_g_cm3": 4.056, "optical_permittivity_zz": 3.421, "gap_ev": {"r2scan": 3.936, "hse06": 4.85, "dielectric_dependent_pbe0": 5.939, "dielectric_dependent_pbe0_with_vibrations": 5.755}, "cations": {"Al": {"anions_around": 4.13, "median_bond_angstrom": 1.788}, "Y": {"anions_around": 6.304, "median_bond_angstrom": 2.304}}, "largest_force_left_ev_angstrom": 0.052, "structure_from_learned_potential": {"lattice_angstrom": [[11.46, 0.0, 0.0], [0.0, 11.46, 0.0], [0.0, 0.0, 11.46]], "sites_fractional": [["Y", 0.1045, 0.261, 0.067], ["Al", 0.0366, 0.0951, 0.6933], ["O", 0.5863, 0.9112, 0.9862], ["Y", 0.7338, 0.0667, 0.6604], ["N", 0.2129, 0.8989, 0.4077], ["O", 0.6007, 0.44, 0.322], ["Y", 0.3399, 0.4808, 0.9938], ["Y", 0.8319, 0.225, 0.9047], ["Y", 0.6118, 0.362, 0.1074], ["O", 0.4778, 0.6237, 0.523], ["Al", 0.1344, 0.8594, 0.2741], ["O", 0.3432, 0.9466, 0.9691], ["O", 0.8227, 0.2009, 0.5441], ["O", 0.4397, 0.7863, 0.1194], ["O", 0.2571, 0.8588, 0.6371], ["O", 0.4636, 0.3213, 0.5062], ["O", 0.3624, 0.0812, 0.5901], ["O", 0.7002, 0.7436, 0.0708], ["O", 0.7689, 0.2466, 0.0968], ["Y", 0.4177, 0.404, 0.3325], ["O", 0.4672, 0.9379, 0.7765], ["O", 0.8191, 0.0138, 0.0618], ["O", 0.0291, 0.7638, 0.5417], ["Y", 0.3826, 0.4789, 0.6248], ["O", 0.1535, 0.0762, 0.7886], ["Y", 0.2409, 0.2514, 0.7954], ["N", 0.0882, 0.3664, 0.4116], ["O", 0.7378, 0.6676, 0.3411], ["O", 0.8189, 0.3849, 0.3308], ["Y", 0.4429, 0.758, 0.9039], ["O", 0.2808, 0.2824, 0.9784], ["Al", 0.6748, 0.6037, 0.0195], ["Y", 0.6617, 0.2612, 0.4218], ["Al", 0.4618, 0.1972, 0.604], ["O", 0.2833, 0.6571, 0.9065], ["Y", 0.9127, 0.0492, 0.4022], ["Al", 0.1953, 0.6568, 0.7777], ["Al", 0.8984, 0.5052, 0.0986], ["O", 0.0608, 0.307, 0.892], ["Al", 0.3368, 0.9, 0.1193], ["Al", 0.999, 0.4422, 0.8512], ["Y", 0.6622, 0.0821, 0.1563], ["O", 0.9067, 0.4204, 0.5696], ["O", 0.7856, 0.9297, 0.4884], ["O", 0.9612, 0.3709, 0.1434], ["O", 0.7134, 0.5844, 0.8735], ["Al", 0.125, 0.2399, 0.3238], ["O", 0.8791, 0.6237, 0.6936], ["O", 0.4276, 0.3941, 0.1405], ["Y", 0.0874, 0.6771, 0.0202], ["Al", 0.8652, 0.2662, 0.2225], ["O", 0.2387, 0.6224, 0.6292], ["O", 0.7925, 0.9111, 0.7675], ["O", 0.5423, 0.2152, 0.2516], ["Al", 0.7228, 0.5242, 0.2881], ["Al", 0.5854, 0.8298, 0.1228], ["O", 0.1848, 0.5243, 0.094], ["Al", 0.5578, 0.5162, 0.836], ["Al", 0.9628, 0.973, 0.114], ["N", 0.8624, 0.3801, 0.788], ["Al", 0.4833, 0.0081, 0.9174], ["O", 0.6852, 0.7412, 0.5869], ["O", 0.5214, 0.5857, 0.9855], ["O", 0.4434, 0.2267, 0.7543], ["N", 0.5209, 0.1456, 0.9919], ["O", 0.5986, 0.3757, 0.9124], ["Y", 0.1443, 0.9405, 0.9222], ["O", 0.5917, 0.1345, 0.5506], ["Y", 0.8575, 0.8025, 0.6326], ["O", 0.9569, 0.54, 0.9617], ["Y", 0.9252, 0.727, 0.3217], ["Al", 0.5853, 0.6402, 0.631], ["N", 0.9811, 0.9174, 0.2654], ["Y", 0.3131, 0.7195, 0.4715], ["O", 0.6376, 0.5002, 0.6836], ["O", 0.4067, 0.4594, 0.8089], ["O", 0.2298, 0.2739, 0.2206], ["Al", 0.1307, 0.8848, 0.5469], ["O", 0.6799, 0.1706, 0.8078], ["Al", 0.1548, 0.2832, 0.531], ["Al", 0.9001, 0.2897, 0.6518], ["O", 0.6221, 0.9112, 0.245], ["Al", 0.9385, 0.4176, 0.4234], ["N", 0.7406, 0.5083, 0.1277], ["Al", 0.3916, 0.9371, 0.6402], ["O", 0.024, 0.9943, 0.5795], ["O", 0.2998, 0.5384, 0.3831], ["O", 0.053, 0.238, 0.6363], ["O", 0.1079, 0.7716, 0.8332], ["Y", 0.0344, 0.5746, 0.5947], ["O", 0.1952, 0.1639, 0.4369], ["O", 0.9665, 0.6222, 0.1711], ["Y", 0.792, 0.8654, 0.9463], ["O", 0.5087, 0.6615, 0.7617], ["O", 0.9014, 0.1322, 0.7531], ["O", 0.9724, 0.5651, 0.4058], ["O", 0.105, 0.5265, 0.7788], ["Y", 0.3838, 0.1961, 0.1228], ["O", 0.061, 0.0741, 0.0439], ["O", 0.2548, 0.3416, 0.6263], ["Al", 0.5523, 0.2374, 0.8625], ["O", 0.7757, 0.1519, 0.3043], ["O", 0.9958, 0.1834, 0.2644], ["Al", 0.783, 0.5159, 0.7505], ["O", 0.9765, 0.8534, 0.0094], ["O", 0.1916, 0.8527, 0.1245], ["O", 0.1323, 0.7097, 0.309], ["Y", 0.6331, 0.8246, 0.426], ["O", 0.4547, 0.8808, 0.5011], ["Y", 0.3406, 0.0324, 0.4019], ["Y", 0.1355, 0.5268, 0.2793], ["O", 0.3608, 0.0211, 0.2079]]}, "structure_after_r2scan": {"lattice_angstrom": [[11.753, 0.121, -0.07], [0.121, 11.458, -0.052], [-0.07, -0.052, 11.281]], "sites_fractional": [["Y", 0.1097, 0.2658, 0.0556], ["Al", 0.0416, 0.099, 0.6942], ["O", 0.5821, 0.9072, 0.9863], ["Y", 0.7421, 0.0736, 0.6691], ["N", 0.2048, 0.8766, 0.4004], ["O", 0.6235, 0.4413, 0.3307], ["Y", 0.3389, 0.4787, 0.004], ["Y", 0.8485, 0.2153, 0.9182], ["Y", 0.6063, 0.3625, 0.1166], ["O", 0.4786, 0.594, 0.5167], ["Al", 0.1256, 0.8649, 0.2596], ["O", 0.3452, 0.9486, 0.9674], ["O", 0.8204, 0.2082, 0.5489], ["O", 0.4374, 0.7896, 0.121], ["O", 0.259, 0.8721, 0.6317], ["O", 0.4597, 0.3291, 0.5092], ["O", 0.3703, 0.0869, 0.584], ["O", 0.697, 0.742, 0.0777], ["O", 0.752, 0.2405, 0.0992], ["Y", 0.4441, 0.4544, 0.3608], ["O", 0.4663, 0.9381, 0.7765], ["O", 0.809, 0.0115, 0.0594], ["O", 0.0245, 0.769, 0.5556], ["Y", 0.3732, 0.4758, 0.6414], ["O", 0.1598, 0.0785, 0.7899], ["Y", 0.2575, 0.2438, 0.7992], ["N", 0.1034, 0.3685, 0.3966], ["O", 0.7491, 0.6668, 0.3409], ["O", 0.8419, 0.3928, 0.317], ["Y", 0.4388, 0.7558, 0.9033], ["O", 0.2906, 0.2843, 0.9847], ["Al", 0.6702, 0.6038, 0.0229], ["Y", 0.6652, 0.2589, 0.4222], ["Al", 0.4689, 0.2, 0.6001], ["O", 0.286, 0.654, 0.9171], ["Y", 0.9113, 0.0518, 0.4065], ["Al", 0.1954, 0.6585, 0.7903], ["Al", 0.8868, 0.4863, 0.0833], ["O", 0.0857, 0.3136, 0.8744], ["Al", 0.3415, 0.9113, 0.1212], ["Al", 0.0046, 0.4405, 0.846], ["Y", 0.6551, 0.0817, 0.1552], ["O", 0.9243, 0.4259, 0.5585], ["O", 0.7823, 0.9327, 0.4944], ["O", 0.938, 0.3395, 0.0961], ["O", 0.7087, 0.5855, 0.876], ["Al", 0.1213, 0.2283, 0.3199], ["O", 0.8732, 0.6206, 0.6962], ["O", 0.4226, 0.4058, 0.1671], ["Y", 0.0716, 0.6686, 0.0279], ["Al", 0.8599, 0.2597, 0.2159], ["O", 0.2446, 0.629, 0.6416], ["O", 0.7834, 0.9059, 0.767], ["O", 0.5519, 0.219, 0.2545], ["Al", 0.7401, 0.5222, 0.2856], ["Al", 0.5809, 0.8289, 0.1244], ["O", 0.1711, 0.4982, 0.088], ["Al", 0.5565, 0.5124, 0.8399], ["Al", 0.9508, 0.9775, 0.1108], ["N", 0.8695, 0.3773, 0.7863], ["Al", 0.4803, 0.0079, 0.92], ["O", 0.6741, 0.7324, 0.5823], ["O", 0.5207, 0.5895, 0.988], ["O", 0.4559, 0.2276, 0.7532], ["N", 0.5162, 0.1449, 0.9957], ["O", 0.5931, 0.3764, 0.9195], ["Y", 0.14, 0.9448, 0.9296], ["O", 0.598, 0.138, 0.5527], ["Y", 0.8442, 0.7963, 0.6308], ["O", 0.9496, 0.5381, 0.9542], ["Y", 0.923, 0.7255, 0.3012], ["Al", 0.5849, 0.625, 0.6262], ["N", 0.975, 0.9238, 0.265], ["Y", 0.3252, 0.7271, 0.4909], ["O", 0.6427, 0.492, 0.6878], ["O", 0.4061, 0.4544, 0.8205], ["O", 0.2178, 0.2217, 0.2081], ["Al", 0.1264, 0.8829, 0.5457], ["O", 0.6909, 0.1708, 0.824], ["Al", 0.1524, 0.2845, 0.5294], ["Al", 0.904, 0.3, 0.644], ["O", 0.6228, 0.9094, 0.2469], ["Al", 0.9584, 0.428, 0.4112], ["N", 0.7358, 0.5016, 0.123], ["Al", 0.3924, 0.9444, 0.641], ["O", 0.0297, 0.0004, 0.5745], ["O", 0.2977, 0.5745, 0.3724], ["O", 0.0468, 0.2377, 0.6267], ["O", 0.1132, 0.7761, 0.8448], ["Y", 0.0332, 0.5838, 0.6024], ["O", 0.1851, 0.156, 0.4414], ["O", 0.9514, 0.588, 0.1742], ["Y", 0.7844, 0.8603, 0.9481], ["O", 0.5005, 0.6502, 0.754], ["O", 0.9103, 0.1197, 0.7619], ["O", 0.9958, 0.578, 0.4052], ["O", 0.1032, 0.5366, 0.7837], ["Y", 0.3894, 0.2042, 0.1395], ["O", 0.0298, 0.0847, 0.0288], ["O", 0.2487, 0.341, 0.6306], ["Al", 0.5602, 0.2345, 0.8688], ["O", 0.7755, 0.1519, 0.3059], ["O", 0.9862, 0.187, 0.2727], ["Al", 0.7837, 0.5134, 0.7585], ["O", 0.9677, 0.8477, 0.0167], ["O", 0.1939, 0.8988, 0.1238], ["O", 0.1088, 0.7166, 0.2251], ["Y", 0.6359, 0.836, 0.4271], ["O", 0.4535, 0.8769, 0.5038], ["Y", 0.3215, 0.0242, 0.4015], ["Y", 0.1447, 0.5351, 0.2762], ["O", 0.3833, 0.0222, 0.218]]}, "run_times": ["r²SCAN and HSE06 on the channel's crystal in our DFT code (4 atoms): 11 s on 16 vCPUs (Intel Xeon).", "melt, quench and vibrations of the glass with PET-MAD, 6 runs (112 atoms): 2,210 to 2,856 s each on 4 vCPUs (AMD EPYC).", "r²SCAN relaxation of the glass in our DFT code, 6 runs (112 atoms): 178 to 834 s each on 16 vCPUs (AMD EPYC, Intel Xeon).", "levels of the glass in our DFT code, once with HSE06 and twice with dielectric-dependent PBE0, 6 runs (112 atoms): 197 to 397 s each on 16 vCPUs (AMD EPYC, Intel Xeon).", "melt and quench of the insulator on the channel with PET-MAD, 10 runs (293 atoms): 1,160 to 1,787 s each on 16 vCPUs (AMD EPYC, Intel Xeon).", "r²SCAN relaxation of the stack in our DFT code, 10 runs (383 atoms): 338 to 972 s each on 16 vCPUs (AMD EPYC, Intel Xeon)."]}